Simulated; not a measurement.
{"formula": "Sr2AuSb2", "space_group": "C2/m", "property": "relaxed structure and formation energy", "method": {"name": "r²SCAN+rVV10", "program": "dft"}, "notes": ["A learned potential took the relaxation's first steps, and DFT finished it. No distortion of lower symmetry was looked for, except any that an order of spins or orbitals brings, so the crystal may be unstable against one.", "The values with spin–orbit coupling rest on a further run, with no atom moved. All the others leave it out.", "The hull is built from a list of measured and predicted phases of these elements, in the same method. Most of those were relaxed by a learned potential and then loosely by DFT, which in a few left the potential's cell as it was.", "In our tests the cohesive energies of 22 transition metals missed by 0.4 eV per atom on average, and a compound carries its elements' errors in proportion.", "The states at the Fermi level are averaged over about 0.1 eV.", "A label such as Sr1 counts that element's sites, in the structure's order.", "The formation energy is relative to fcc Sr (ferromagnetic in r²SCAN+rVV10, unlike the real metal; the moments lower that metal by about 8 meV per Sr atom), fcc Au and rhombohedral Sb.", "Our list of phases has no other structure of this formula, so none was compared."], "values": {"formation_energy_eV_per_atom": -0.987, "energy_above_hull_meV_per_atom": 79, "cohesive_energy_eV_per_atom": 3.65, "band_gap_eV": 0.0, "states_at_fermi_level_per_eV_per_atom": 0.07, "unenhanced_sommerfeld_coefficient_mJ_per_K2_per_mol_of_atoms": 0.16, "density_g_per_cm3": 6.66, "volume_Å3_per_atom": 30.68, "magnetic_order": "none", "formation_energy_with_spin_orbit_eV_per_atom": -0.99, "band_gap_with_spin_orbit_eV": 0.0, "states_at_fermi_level_with_spin_orbit_per_eV_per_atom": 0.07, "dimensions_of_bonding": 3, "is_polar": false, "nearest_neighbours_Å": {"Au–Sb": 2.69, "Sr–Sb": 3.3}, "neighbours": {"Sr1": "6 Sb at 3.30 to 3.63 Å, 2 Au at 3.38 Å and 1 Sr at 3.56 Å", "Sr2": "7 Sb at 3.38 to 3.69 Å and 4 Au (1 at 3.40, 2 at 3.55 and 1 at 3.72 Å)", "Au": "3 Sb (2 at 2.69 and 1 at 2.72 Å) and 6 Sr at 3.38 to 3.72 Å", "Sb1": "2 Au at 2.69 Å, 1 Sb at 2.84 Å and 6 Sr at 3.41 to 3.69 Å", "Sb2": "1 Au at 2.72 Å and 7 Sr at 3.30 to 3.63 Å"}, "lowest_mixture_of_other_formulas": [{"formula": "SrAuSb", "space_group": "P6_3/mmc", "share_of_atoms": 0.6, "formation_energy_eV_per_atom": -1.002}, {"formula": "SrSb", "space_group": "P-62m", "share_of_atoms": 0.4, "formation_energy_eV_per_atom": -1.161, "structure_is_by_analogy": true}], "energy_above_that_mixture_meV_per_atom": 79}, "structure": {"cell": {"a": 12.096, "b": 4.643, "c": 11.86, "beta": 112.86}, "sites": [["Sr", "4i", 0.0754, 0, 0.3978], ["Sr", "4i", 0.3096, 0, 0.8471], ["Au", "4i", 0.4238, 0, 0.1874], ["Sb", "4i", 0.0651, 0, 0.9227], ["Sb", "4i", 0.3349, 0, 0.366]], "relaxed_in": "r²SCAN+rVV10", "before_relaxation": {"source": "a calculated one from the Alexandria database", "space_group": "C2/m", "cell": {"a": 12.258, "b": 4.685, "c": 12.024, "beta": 113.17}, "sites": [["Sr", "4i", 0.076, 0, 0.3973], ["Sr", "4i", 0.3095, 0, 0.8461], ["Au", "4i", 0.4222, 0, 0.188], ["Sb", "4i", 0.0658, 0, 0.9235], ["Sb", "4i", 0.3356, 0, 0.3676]]}}, "notes_on_the_results": {"notes": ["No moments survive from a start with parallel spins.", "It has no gap, as the valence and conduction bands overlap, by at least 0.59 eV.", "With spin–orbit coupling it has no gap, as the valence and conduction bands overlap by at least 0.48 eV. Without it there is none, as they overlap by at least 0.59 eV. The two overlaps come from different k-points, so a change in them needn't all be the coupling's."], "on_the_method": {"known_error": "On compounds with a large volume per atom in our tests, it missed measured formation enthalpies by 0.06 eV per atom and volumes by 1.7% on average. Its competing phases and elements may have used any of our builds. Put on one zero, their energies agreed within 0.13 meV per atom in nine of ten, but about one magnetic run in fifty ended in another state."}}, "run_times": {"relaxation_and_ground_state": ["The learned potential PET-MAD, first guess at the structure, which DFT may not use (10 atoms): 16 s on 4 vCPUs (AMD EPYC).", "r²SCAN+rVV10 single point, 2 runs (10 atoms): 16 s (120 k-points, light settings) and 20 s (36 k-points, spin-polarised) on 4 vCPUs (Intel Xeon).", "r²SCAN+rVV10 single point, 2 runs (10 atoms): 8 s (120 k-points, spin-polarised, light settings) and 11 s (288 k-points) on 16 vCPUs (AMD EPYC).", "r²SCAN+rVV10 relaxation (10 atoms, 135 k-points, 7 steps): 17 s on 16 vCPUs (AMD EPYC).", "r²SCAN+rVV10 single point with band energies, 3 runs (10 atoms, 180 k-points): from 8 s (bands at 11 k-points) to 18 s (bands at 218 k-points) on 16 vCPUs (AMD EPYC), summing to 36 s.", "r²SCAN+rVV10 single point with density of states (10 atoms, 100 k-points, 800-point k-mesh for the density of states): 28 s on 16 vCPUs (Intel Xeon).", "r²SCAN+rVV10+SOC single point with density of states (10 atoms, 100 k-points, 800-point k-mesh for the density of states): 56 s on 16 vCPUs (AMD EPYC).", "r²SCAN+rVV10+SOC single point with band energies (10 atoms, 100 k-points, bands at 10 k-points): 36 s on 16 vCPUs (Intel Xeon).", "Together these used 55 vCPU-minutes."]}}